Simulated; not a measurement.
{"formula": "CdNpI6", "space_group": "P-31m", "property": "electric field gradients and quadrupole couplings", "method": {"name": "r²SCAN+rVV10", "program": "dft", "known_error": "In our tests on 74 crystals, none a known magnet or with a U, 83 quadrupole couplings lay typically 10% from the measured ones, but small ones can be far off, and in four salts with nearly degenerate d orbitals Fe's Mössbauer splittings were mostly 1.6 to 3 times too large."}, "notes": ["The gradients are for atoms at rest. Vzz is the tensor's principal value of largest size. A coupling is the size of eQVzz/h, for the isotope's tabulated quadrupole moment Q (Stone, IAEA, INDC(NDS)-0833, 2021).", "Spin–orbit coupling is left out, which can move the gradients at and beside Np and I. In our tests it moved some heavy elements' by next to nothing, and Bi's in Bi₂Se₃ by over half.", "The gradients are those of the magnetic state, whose order, uneven filling of the orbitals or slight distortion can give a site a gradient or an asymmetry that the structure's symmetry forbids. Where it makes a site's atoms differ, the largest is given. An NQR line leaves out the hyperfine field of that order, which would split it.", "The remaining notes are on the crystal's structure and ground state.", "A partly filled 5f shell has several states in r²SCAN, and a calculation can end in one that is up to 0.1 eV per atom above the lowest, with another gap and another ranking of the magnetic orders.", "The ground state's moments on neptunium are the spins alone, without the orbital moments that spin–orbit coupling brings. The real moments on neptunium, and their order, may be quite different, or they may vanish.", "r²SCAN puts the filled 5f levels of neptunium too high and the empty ones too low, so the real gap may be much wider than r²SCAN's, as it was by 1.5 to 2 eV in our tests of three dioxides.", "r²SCAN+rVV10 can choose the wrong magnetic order, or give one to a crystal that really has none."], "structure": {"cell": {"a": 7.296, "c": 7.168}, "sites": [["Cd", "1a", 0, 0, 0], ["Np", "1b", 0, 0, 0.5], ["I", "6k", 0.3295, 0, 0.2498]], "relaxed_in": "r²SCAN+rVV10", "starting_structure": "a calculated one from the Alexandria database"}, "values": {"sites": {"Cd": {"Vzz_1e21_V_per_m2": -1.44, "asymmetry": 0.02}, "Np": {"Vzz_1e21_V_per_m2": null}, "I": {"Vzz_1e21_V_per_m2": -23.6, "asymmetry": 0.75, "Vzz_axis": "at right angles to c", "isotope": "127I", "quadrupole_coupling_size_MHz": 393, "highest_NQR_line_MHz": 108}}}, "ground_state": {"method": "r²SCAN+rVV10", "program": "dft", "energy_above_hull_meV_per_atom": 32, "magnetic_order": "antiferromagnetic"}, "notes_on_the_results": {"notes": ["In 10²¹ V/m², Vzz comes out as −1.01 (asymmetry 0.00) at Np. That isn't given as a value, since the f shell may be partly filled, and this calculation can't be relied on for which of its orbitals are filled.", "By Löwdin's projections, I's p orbital along the axis of Vzz holds 1.85 electrons, and the two across it 1.71 each on average. These counts move charge from anions to cations, so they compare only between sites with like neighbours, and to about 0.03 electron. In our tests an imbalance of under 0.2 electron followed the gradient poorly.", "The remaining notes are on the crystal's structure and ground state.", "The crystal's relaxation began in space group C2/m with 8 atoms in the primitive cell, and ended within 0.03 Å of the higher symmetry of space group P-31m."]}, "run_times": {"this_property": ["r²SCAN+rVV10 single point with electric field gradients (16 atoms, 80 k-points, spin-polarised): 1.9 min on 16 vCPUs (Intel Xeon).", "r²SCAN+rVV10 single point (16 atoms, 80 k-points, spin-polarised): 2.2 min on 16 vCPUs (Intel Xeon).", "Together these used 66 vCPU-minutes."]}}